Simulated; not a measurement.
{"formula": "Y6MgZn2", "space_group": "Immm", "property": "electric field gradients and quadrupole couplings", "method": {"name": "r²SCAN", "program": "dft", "known_error": "In our tests on 74 crystals, 83 quadrupole couplings of various elements lay typically 10% from the measured ones, and within 25% four times in five, though small ones can be far off."}, "notes": ["The gradients are for atoms at rest. Vzz is the tensor's principal value of largest size. A coupling is the size of eQVzz/h, for the isotope's tabulated quadrupole moment Q (Stone, IAEA, INDC(NDS)-0833, 2021). A site's number counts its element's sites in the structure's order."], "caution": "Some of these results are doubtful; see the notes after them.", "structure": {"cell": {"a": 9.785, "b": 9.956, "c": 10.324}, "sites": [["Y", "8l", 0, 0.2899, 0.3163], ["Y", "8m", 0.2053, 0, 0.2389], ["Y", "8n", 0.1835, 0.2774, 0], ["Mg", "2a", 0, 0, 0], ["Mg", "2c", 0.5, 0.5, 0], ["Zn", "4e", 0.364, 0, 0], ["Zn", "4j", 0.5, 0, 0.3785]], "relaxed_in": "r²SCAN", "starting_structure": "a calculated one from the Alexandria database"}, "values": {"sites": {"Y1": {"Vzz_1e21_V_per_m2": -2.98, "asymmetry": 0.98}, "Y2": {"Vzz_1e21_V_per_m2": -4.5, "asymmetry": 0.28}, "Y3": {"Vzz_1e21_V_per_m2": -6.03, "asymmetry": 0.39}, "Mg1": {"Vzz_1e21_V_per_m2": 0.81, "asymmetry": 0.96, "isotope": "25Mg", "quadrupole_coupling_size_MHz": 3.9, "highest_NQR_line_MHz": 1.04}, "Mg2": {"Vzz_1e21_V_per_m2": -0.18, "asymmetry": 0.72, "isotope": "25Mg", "quadrupole_coupling_size_MHz": 0.86, "highest_NQR_line_MHz": 0.238}, "Zn1": {"Vzz_1e21_V_per_m2": -4.95, "asymmetry": 0.3, "Vzz_axis": "along b", "isotope": "67Zn", "quadrupole_coupling_size_MHz": 14.6, "highest_NQR_line_MHz": 4.3}, "Zn2": {"Vzz_1e21_V_per_m2": 4.93, "asymmetry": 0.14, "Vzz_axis": "along c (towards a neighbouring Zn)", "isotope": "67Zn", "quadrupole_coupling_size_MHz": 14.5, "highest_NQR_line_MHz": 4.35}}}, "ground_state": {"method": "r²SCAN", "program": "dft", "energy_above_hull_meV_per_atom": 39, "magnetic_order": "none"}, "notes_on_the_results": {"notes": ["At Y1, Y2, Y3, Mg1 and Mg2, a coarser mesh of k-points may change the gradient by up to a quarter, or by 0.04 × 10²¹ V/m² where it is small.", "Where the asymmetry is near 1, Vzz's sign and axis say little."]}, "run_times": {"this_property": ["r²SCAN single point with electric field gradients, 2 runs (18 atoms): 16 s (192 k-points) and 26 s (500 k-points) on 16 vCPUs."]}}